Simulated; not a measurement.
{"formula": "SrSnS3", "space_group": "Pnma", "property": "point defect", "of": {"defect": "Sr on Sn's site"}, "method": {"name": "r²SCAN supercell at one k-point, searched from several starting structures in PBEsol, corrected for its size, and set against HSE06's band edges", "program": "VASP 6.6.1, with our DFT code for the band edges and the permittivity, and pydefect 0.10.1 for the correction", "known_error": "This sort of defect wasn't checked systematically, but donors' levels deeper than 0.1 eV were 0.4 eV from measured ones on average, and anion vacancies' 0.6 eV, and localised holes were up to 0.8 eV too deep; formation energies were 0.5 eV off for Schottky and Frenkel pairs, nearly all in halides, and a like calculation of neutral oxygen vacancies was 0.8 eV off."}, "notes": ["Charges from 0 to −2 were calculated, in a supercell of 80 atoms whose images lie 11.4 Å apart. There, at one mean-value k-point, away from Γ, VASP relaxed nine defect structures with PBEsol, and then, with r²SCAN, the best at each charge that the defect held. A relaxation stops, often at its first step in the second functional, once it is predicted to gain under 4 meV more in the first or 8 meV in the second, and that gain is counted. One that runs out of steps may have up to 50 meV left. The size correction (after Kumagai and Oba) uses a static permittivity of 14 to 20 by axis.", "This Sr has no valence electron left to give once the defect's charge is −2, so at 0 the further holes are on the host's atoms. Only the nearest neighbours are listed, so longer bonds may be left out.", "The remaining notes are on the crystal's structure and ground state.", "The gap in r²SCAN is typically 20 to 30% too narrow, by our tests."], "caution": "Some of these results are doubtful; see the notes after them.", "structure": {"cell": {"a": 8.336, "b": 3.888, "c": 14.179}, "sites": [["Sr", "4c", 0.0754, 0.25, 0.1769], ["Sn", "4c", 0.3278, 0.25, 0.9422], ["S", "4c", 0.2039, 0.25, 0.785], ["S", "4c", 0.3472, 0.25, 0.5047], ["S", "4c", 0.4737, 0.25, 0.1043]], "relaxed_in": "r²SCAN", "starting_structure": "a calculated one from the Materials Project"}, "values": {"host_band_gap_eV": 1.61, "stable_charges": null, "transition_levels": [{"charges": "-1/-2", "above_valence_band_eV": null, "below_conduction_band_eV": null}], "formation_energy_with_fermi_level_at_valence_band_top_eV": {"-1": null, "-2": 4.23}, "formation_energy_with_fermi_level_in_mid_gap_eV": null, "growth_for_these_energies": {"favours_the_defect": "most", "chemical_potentials_from_elements_at_0_K_eV": {"Sr": -4.86, "Sn": -1.16}, "in_equilibrium_with": ["solid SnS₂ from the Materials Project", "solid Sr₂SnS₄ (structure by analogy)", "solid Sr₂SnS₅ (structure by analogy)"]}, "opposite_growth": {"chemical_potentials_from_elements_at_0_K_eV": {"Sr": -4.53, "Sn": -0.48}, "in_equilibrium_with": ["solid SnS₂ from the Materials Project", "solid Sr₂SnS₄ (structure by analogy)", "solid Sn₂S₃ from the Materials Project"], "adds_to_formation_energy_eV": 0.34}, "unpaired_electrons": {"-1": 1, "-2": 0}}, "ground_state": {"method": "r²SCAN", "program": "our DFT code", "energy_above_hull_meV_per_atom": 4, "magnetic_order": "none"}, "notes_on_the_results": {"notes": ["Aligned by the mean electrostatic potential, HSE06's valence-band top lies 0.36 eV below r²SCAN's, and its conduction-band bottom 0.12 eV above r²SCAN's, whose gap is 1.12 eV with the supercell's settings. These values leave out spin–orbit coupling, which hardly changes the ground state's gap. Unless it is said below, a deep level stays put while those edges move, so its depth changes by that edge's shift.", "At a charge of −2, it has 6 S at 2.76 to 2.88 Å, where Sn had 6 S at 2.46 to 2.64 Å. At a charge of 0, it has 6 S at 2.73 to 3.29 Å, where Sn had 6 S at 2.46 to 2.64 Å, and two S have formed a bond of 2.11 Å.", "These energies put the crystal 4 meV per atom above its competing phases of other formulas, which is within the functional's error, so it is taken as level with them, which narrows the chemical potentials' range or fixes them.", "The following capture's numbers are only for information, and aren't settled, since the energy of one of its two charges isn't. At a charge of −1 the defect can capture an electron from the conduction-band bottom, which frees 0.68 eV. The atoms then move, by 3.2 amu^½ Å in mass-weighted distance, and give 0.63 eV to phonons, so the emission peaks at 0.04 eV. Of that relaxation, 0.15 eV is the correction for the cell's size, mostly for the ions' polarisation beyond it. The motion and its forces are only those within the cell. By the forces that set off that motion, the phonons' mean energy is 27 meV, and so the Huang–Rhys factor is 24. That makes the band 0.31 eV wide at half its height in the cold, and 0.44 eV at 300 K. The two states' parabolas cross 0.00 eV up, which is the classical barrier to capture without light. Any error in HSE06's gap passes into these energies. This capture is at the level (−1/−2), 0.93 eV above the valence-band top and 0.68 eV below the conduction-band bottom. That isn't among the levels above, since the state at a charge of −1 misses being stable by 0.31 eV where it comes nearest. In that state the hole traps itself. It is shared by two S, which close from 3.10 to 2.88 Å and hold 35% and 32% of its orbital.", "No run was made at a positive charge, since the search stops where PBEsol shows no level of the defect's own for more holes, so such a state isn't ruled out.", "The charge −1 misses being stable by 0.31 eV. But its hole is taken to move with the valence-band top from r²SCAN to HSE06, which adds 0.36 eV, while those at 0 aren't, in much the same structure. So it may be stable, and its energy and levels aren't settled. Whether a charge more positive than −1 is stable isn't known, since that turns on an energy that this method can't give.", "These numbers aren't settled, and are only for information. The charges that came out stable are 0 and −2. With the Fermi level at the valence-band top, the formation energy came out at 1.75 eV at a charge of 0 and 3.29 eV at −1. A localised carrier's energy is from an orbital of the distorted cell without it, and moves with its band edge from r²SCAN to HSE06. Counted from the valence-band top, the runs put the level (0/−2) at 1.24 eV. In mid-gap the formation energy came out at 1.75 eV."]}, "run_times": {"this_property": ["Our DFT code, r²SCAN single point (20 atoms, 24 k-points): 17 s on 4 vCPUs (AMD EPYC).", "Our DFT code, HSE06 single point with band energies (20 atoms, 32 k-points, bands at 4 k-points): 2.6 min on 32 vCPUs (AMD EPYC).", "Our DFT code, r²SCAN single point with band energies (20 atoms, 42 k-points, bands at 4 k-points): 23 s on 4 vCPUs (AMD EPYC).", "Our DFT code, r²SCAN DFPT Γ-point phonons, permittivity and Born charges with their ground state (20 atoms, 60 k-points, further k-points of its own for the field's response): 1.7 min on 16 vCPUs (AMD EPYC).", "pydefect, finite-size charge corrections, 15 runs: 2 to 6 s each on 4 vCPUs (AMD EPYC), summing to 46 s.", "Its runs, timed or not, include those on the perfect crystal, and any on an element, but not those behind its hull of competing phases."]}}